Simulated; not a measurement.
{"material": "amorphous Hf₅₀La₃₄Al₁₆ oxynitride with 21% N", "nominal_atomic_percent": {"Al": 6.19, "Hf": 19.35, "La": 13.16, "N": 12.87, "O": 48.42}, "how_its_cells_were_made": "The learned potential PET-MAD-S 1.6 cooled 6 melts of about 100 atoms (starting temperature 4400 to 4500 K) at 96 to 99 K/ps, with its pressure corrected to DFT's, to 45% of their starting temperature, and then to 300 K in a few ps. VASP, in r²SCAN+rVV10 without spin, then relaxed each glass's atoms and volume at 0 K. Springs kept the hot anions from pairing. So fast a quench leaves more disorder than a real glass has, and the composition may really crystallise or unmix.", "cell": "Number 1 of 6. One cell's values scatter about the glass's.", "atoms_in_the_cell": {"Al": 6, "Hf": 20, "La": 13, "N": 13, "O": 49}, "structure": {"method": "A learned potential's quench, last relaxed in r²SCAN+rVV10 by our DFT code.", "cubic_cell_side_angstrom": 11.306, "positions_angstrom": {"Al": [[4.97, 10.21, 4.35], [0.43, 11.18, 6.57], [10.89, 9.2, 4.26], [4.41, 1.17, 3.04], [1.81, 9.7, 8.23], [2.26, 5.84, 9.51]], "Hf": [[10.26, 1.75, 4.05], [0.38, 0.57, 9.74], [9.58, 8.48, 1.17], [7.43, 4.19, 8.75], [10.58, 11.27, 1.32], [9.23, 1.48, 7.87], [7.57, 5.55, 2.63], [7.85, 10.83, 5.42], [5.33, 2.8, 0.8], [3.55, 11.19, 11.15], [7.65, 0.61, 2.33], [1.72, 11.01, 3.26], [5.09, 5.63, 10.91], [8.03, 7.3, 8.94], [0.04, 4.05, 8.54], [4.0, 0.3, 6.44], [4.95, 5.87, 7.32], [10.97, 6.14, 10.81], [9.19, 4.62, 5.83], [9.79, 9.6, 9.39]], "La": [[6.91, 0.23, 10.02], [1.7, 2.88, 0.76], [6.25, 2.74, 5.48], [3.99, 2.75, 8.83], [4.27, 5.33, 3.07], [9.27, 3.18, 0.29], [6.04, 8.69, 1.91], [11.16, 5.67, 3.14], [7.54, 7.51, 5.27], [4.92, 9.07, 8.68], [2.85, 7.93, 5.11], [2.15, 8.07, 1.32], [11.11, 7.27, 6.9]], "N": [[9.5, 7.7, 10.48], [8.22, 1.11, 4.3], [5.83, 4.12, 7.51], [8.55, 10.4, 1.34], [11.23, 9.7, 2.54], [0.65, 1.3, 2.85], [11.06, 10.15, 10.96], [3.47, 0.25, 4.29], [11.14, 2.03, 8.41], [8.19, 7.45, 2.17], [0.03, 10.2, 8.14], [9.81, 4.67, 9.75], [4.01, 6.07, 9.13]], "O": [[5.69, 11.25, 2.71], [9.32, 9.39, 5.04], [8.33, 5.72, 7.49], [2.23, 1.25, 10.26], [7.49, 4.7, 4.58], [5.99, 6.7, 3.54], [11.11, 1.62, 0.07], [3.8, 4.22, 0.57], [4.93, 0.04, 8.28], [7.98, 0.01, 7.32], [11.12, 7.16, 1.36], [0.62, 6.18, 8.87], [5.82, 3.73, 10.26], [9.45, 1.59, 2.12], [3.97, 5.9, 5.61], [10.33, 3.64, 4.42], [2.77, 9.86, 9.7], [1.94, 4.05, 9.41], [5.17, 10.0, 11.06], [9.28, 8.3, 7.72], [3.71, 1.53, 1.45], [4.57, 7.04, 0.93], [4.05, 8.95, 3.35], [2.13, 11.24, 7.23], [2.52, 10.47, 1.41], [2.24, 6.3, 2.98], [9.33, 0.25, 9.57], [5.87, 0.32, 5.48], [9.56, 6.39, 4.97], [7.11, 1.83, 0.82], [6.66, 9.46, 4.36], [11.01, 4.82, 6.75], [5.18, 2.79, 3.13], [10.46, 0.95, 5.98], [6.25, 4.75, 1.37], [4.37, 9.54, 6.06], [8.36, 3.08, 6.91], [4.9, 1.42, 10.61], [0.48, 7.71, 4.65], [6.86, 5.97, 9.91], [2.12, 8.22, 7.38], [9.18, 4.64, 2.07], [1.75, 6.57, 11.0], [6.24, 7.41, 7.43], [0.14, 4.52, 0.79], [0.81, 10.31, 5.05], [7.36, 9.18, 9.39], [4.08, 2.26, 6.59], [7.97, 2.35, 9.33]]}}, "density": {"method": "The volume that VASP's r²SCAN+rVV10 gave after the learned potential's quench.", "known_error": "It was 4% from the measured density (root mean square) in 45 oxide glasses and dense films.", "g_per_cm3": 7.47}, "thermal_conductivity": {"method": "Calculated by the harmonic theory of Allen and Feldman, in r²SCAN+rVV10 without spin, by our plane-wave PAW DFT code. That relaxed the cell's atoms again at its volume, to 0.003 eV/Å, and found its force constants by perturbation theory, at 500 eV and Γ. They were interpolated to 4×4×4 wavevectors, with the long-ranged forces of the Born charges. A mode's diffusivity sums its couplings to the others by the heat flux, and we gave that sum's delta function a Gaussian's standard deviation of 1 meV, which is four spacings of the lower half of the modes. The modes have Bose–Einstein statistics, and the structure is frozen at every temperature. Anharmonicity, the long free paths of sound waves, any electrons' heat and a film's interfaces are left out.", "known_error": "It usually reads low, and it failed its check on films. For about 55 bulk oxide glasses at room temperature, it gave a median 0.8 of the measured value, and 0.65 to 1.1 for eight in ten. About a quarter of those were measured as diffusivities, which we multiplied by our own heat capacities. For 19 oxide and nitride films the median was 0.8 too, but that range was 0.5 to 1.6, and it predicted the changes between one laboratory's films no better than assuming none. In–Zn and In–Ga–Zn oxides read 0.45 to 0.75, and no oxide of Hf or Zr could be checked. Other temperatures are nearly unchecked, and the cold values can be much lower still, as Si₃N₄'s was at 100 K.", "at_300_k_w_per_m_k": 0.74, "along_x_y_and_z_at_300_k_w_per_m_k": [0.707, 0.772, 0.74], "by_temperature_w_per_m_k": {"100 K": 0.388, "150 K": 0.519, "200 K": 0.618, "250 K": 0.689, "300 K": 0.74, "400 K": 0.803, "500 K": 0.838, "600 K": 0.859}}, "dielectric_response": {"method": "Perturbation theory in r²SCAN+rVV10 by our DFT code, on a shifted 2×2×2 mesh, with the ions' part from the harmonic modes at Γ. One soft mode can dominate that part in a cell.", "known_error": "These weren't themselves checked against measurements. In 356 oxide cells both constants were a median 2% above those of a method in VASP, whose static constant erred by about 25% against measured oxides. That one was 1.6 to 1.8 times too high for five of nine films with much La or Zr, and only 0.4 to 0.6 of the four highest measured constants, those of Nb₂O₅, SrTa₂O₆, LaLuO₃ and a bismuth borate.", "electronic_dielectric_constant": 4.56, "static_dielectric_constant": 21.0, "mean_born_charges_e": {"Al": 2.78, "Hf": 4.51, "La": 4.24, "N": -2.94, "O": -2.53}}, "run_times": ["r²SCAN+rVV10 relaxation, perturbation theory with a field and Allen–Feldman sums in our DFT code (101 atoms): 793 s on 16 vCPUs (AMD EPYC)."]}